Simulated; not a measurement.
{"formula": "Ni5AlP2", "space_group": "Immm", "property": "Bader charges", "method": {"name": "r²SCAN, with Bader's analysis of the density", "program": "our DFT code", "known_error": "In our tests on over 100 crystals, our DFT code's and VASP's mean charges of an element differed by 0.01 e in the median, and by about 0.3 e at most, in perchlorates, where our DFT code's match a calculation with all the electrons."}, "notes": ["Sites are numbered by element in the order of the structure's list, and are given only where an element's atoms differ by 0.05 e or more.", "A Bader charge is not an oxidation state: in a salt it's usually smaller, and in an alloy it also counts how the atoms share the space.", "Our own script averages the atoms' charges, and gives any maximum of the density on a bond between two like atoms of a non-metal or metalloid to those atoms.", "Electrons between the atoms, as in an electride, count as an atom's unless the density has a maximum there."], "structure": {"cell": {"a": 3.505, "b": 5.044, "c": 10.618}, "sites": [["Ni", "2a", 0, 0, 0], ["Ni", "8l", 0, 0.2522, 0.3722], ["Al", "2d", 0.5, 0, 0.5], ["P", "4i", 0, 0, 0.2051]], "relaxed_in": "r²SCAN", "starting_structure": "a calculated one from the Alexandria database"}, "values": {"mean_charges_e": {"Ni": -0.22, "Al": 1.7, "P": -0.29}, "charges_of_unlike_sites_e": {"Ni1": -0.33, "Ni2": -0.2}, "mean_basin_volumes_Å3": {"Ni": 11.9, "Al": 7.3, "P": 13.6}}, "ground_state": {"method": "r²SCAN", "program": "our DFT code", "energy_above_hull_meV_per_atom": 82, "magnetic_order": "none"}, "run_times": {"this_property": ["Our DFT code, r²SCAN single point with Bader charges (8 atoms, 960 k-points): 68 s on 4 vCPUs (Intel Xeon)."]}}